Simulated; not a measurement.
{"formula": "Na3YBi2S6", "space_group": "C2/m", "property": "spin–orbit splittings at the band edges", "method": {"name": "r²SCAN with spin–orbit coupling", "program": "dft", "known_error": "In our tests on 11 semiconductors with no atom heavier than tellurium, r²SCAN's split-off energies were typically 5% under the measured ones (in Carrier and Wei, arXiv:cond-mat/0403409), while its gaps are usually too narrow, and its spin splittings have had only one test against measurement (Sakano et al., arXiv:1205.3005)."}, "notes": ["The bands, and so the gap, were made self-consistent with spin–orbit coupling, with no atom moved.", "The crystal has an inversion, which with time reversal keeps every level twofold, so no band's spins are split.", "Coordinates of k are in the reciprocal axes of the conventional cell.", "The remaining notes are on the crystal's structure and ground state.", "Without spin–orbit coupling, the gap in r²SCAN of a compound of Pb, Bi or Po can be far wider than the real one, as it is in PbTe and Bi₂Te₃.", "With spin–orbit coupling a gap in r²SCAN is usually too narrow, so it needn't be nearer the real one than the gap without."], "structure": {"cell": {"a": 6.983, "b": 12.095, "c": 7.074, "beta": 109.23}, "sites": [["Na", "2a", 0, 0, 0], ["Na", "4g", 0, 0.3293, 0], ["Y", "2d", 0, 0.5, 0.5], ["Bi", "4h", 0, 0.1662, 0.5], ["S", "4i", 0.2521, 0, 0.7347], ["S", "8j", 0.2412, 0.337, 0.7344]], "relaxed_in": "r²SCAN", "starting_structure": "a calculated one from the Alexandria database"}, "values": {"r²SCAN_gap_without_the_coupling_eV": 2.44, "r²SCAN_gap_with_the_coupling_eV": 1.82, "valence_top_at": "zone-boundary point k = (0, 1, 0)", "conduction_bottom_at": "near k = (0, 0, 0.29)", "valence_spin_splitting_meV": 0, "valence_spin_splitting_coefficient_α_eV_Å": 0, "conduction_spin_splitting_meV": 0, "conduction_spin_splitting_coefficient_α_eV_Å": 0}, "ground_state": {"method": "r²SCAN", "program": "dft", "energy_above_hull_meV_per_atom": 0, "magnetic_order": "none"}, "notes_on_the_results": {"notes": ["Without the coupling, neither edge is a threefold level that lies clear of the other bands, so no split-off energy is given."]}, "run_times": {"this_property": ["r²SCAN+SOC single point with band energies (12 atoms, 32 k-points, with a search for the band edges over many further k-points): 16 s on 16 vCPUs (AMD EPYC)."]}}